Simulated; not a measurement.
{"formula": "ZrSnTe4", "space_group": "Cmc2_1", "property": "orbital make-up of the electronic states", "method": {"name": "r²SCAN+rVV10, with Löwdin's projections of the states", "program": "our DFT code", "known_error": "In our tests on 61 crystals, our DFT code and VASP agreed within 0.05 eV on a centre and 1 point on a share nine times in ten, but another choice of orbitals often changes a share by 10 to 60% of itself, and typically moves a centre by 0.1 eV, or by 0.3 for an early metal's d and 0.7 for a metal's p."}, "notes": ["Our DFT code projects the states on free atoms' orbitals, made orthogonal by Löwdin's method, and our own script averages over energy, so counts and shares are approximate.", "A shell's centre is the mean energy of the middle 80% of its filled states, over all its element's atoms, and its marks are the means around their 10% and 90% points. Its count includes its share of the bonds, so a formally empty shell has one too.", "Energies are from the valence-band top, and states are counted down to −17 eV. A shell may have gaps between its marks, so its centre is a mean and needn't be a level. Weight in a distant band can pull a mark far out, and the centre too.", "The shares of the highest filled and the lowest empty state are means over any states that are degenerate with them. Those within 0.3 eV can differ, since a flatter band nearby can outweigh that state.", "The rest of the states lies in shells that aren't named, such as most elements' outer s, or in no orbital, as between the atoms. Most metals' empty p shells aren't projected on, so their neighbours' counts and shares take in part of that weight.", "These states are calculated without spin–orbit coupling, which would split Sn 5p and Te 5p."], "caution": "The crystal's structure or ground state is in some doubt; see the notes after the results.", "structure": {"cell": {"a": 4.075, "b": 16.439, "c": 11.46}, "sites": [["Zr", "4a", 0, 0.1497, 0], ["Sn", "4a", 0, 0.2754, 0.1899], ["Te", "4a", 0, 0.1099, 0.7364], ["Te", "4a", 0, 0.2256, 0.4306], ["Te", "4a", 0, 0.4, 0.6811], ["Te", "4a", 0, 0.4821, 0.4737]], "relaxed_in": "r²SCAN+rVV10", "starting_structure": "a calculated one, made by putting other elements into a structure from the Materials Project or the Crystallography Open Database and relaxing it with the learned potential PET-OMat"}, "values": {"filled_shells": {"Zr 4d": {"electrons_per_atom": 3.0, "centre_eV": -2.61, "lower_mark_eV": null, "upper_mark_eV": -1.1}, "Sn 5s": {"electrons_per_atom": 1.6, "centre_eV": -7.17, "lower_mark_eV": -11.4, "upper_mark_eV": -2.5}, "Sn 5p": {"electrons_per_atom": 2.2, "centre_eV": null, "lower_mark_eV": null, "upper_mark_eV": -1.3}, "Te 5s": {"electrons_per_atom": 1.8, "centre_eV": -11.36, "lower_mark_eV": -13.1, "upper_mark_eV": -7.4}, "Te 5p": {"electrons_per_atom": 4.2, "centre_eV": -2.93, "lower_mark_eV": -5.4, "upper_mark_eV": -1.2}}, "shares_within_0.3_eV_of_the_valence_band_top_percent": {"Te 5p": 57, "Zr 4d": 25, "Sn 5p": 10, "Sn 5s": 5, "Te 5s": 1, "the rest": 2}, "shares_within_0.3_eV_of_the_conduction_band_bottom_percent": {"Zr 4d": 50, "Te 5p": 35, "Sn 5p": 4, "Te 5s": 3, "Sn 5s": 2, "the rest": 5}, "shares_of_the_highest_filled_state_percent": {"Te 5p": 55, "Zr 4d": 28, "Sn 5p": 10, "Sn 5s": 4, "Te 5s": 2, "the rest": 2}, "shares_of_the_lowest_empty_state_percent": {"Zr 4d": 54, "Te 5p": 32, "Sn 5p": 4, "Te 5s": 3, "Sn 5s": 3, "the rest": 5}}, "ground_state": {"method": "r²SCAN+rVV10", "program": "our DFT code", "energy_above_hull_meV_per_atom": 5, "magnetic_order": "none"}, "notes_on_the_results": {"notes": ["Part of Sn 5p lies far down, among the s bands, which pull its lower mark down to −11.2 eV, and can pull its centre too, which comes out at −4.08 eV, so neither is given as a value.", "Part of Zr 4d lies far down, among the s bands, which pull its lower mark down to −7.4 eV, so that isn't given as a value.", "The remaining notes are on the crystal's structure and ground state.", "In r²SCAN+rVV10, a gap as narrow as this crystal's is often half the real one, or less."]}, "run_times": {"this_property": ["Our DFT code, r²SCAN+rVV10 single point with density of states (12 atoms, 192 k-points, 980-point k-mesh for the density of states): 89 s on 16 vCPUs (AMD EPYC)."]}}